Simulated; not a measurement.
{"formula": "K2TcBr6", "space_group": "Fm-3m", "property": "orbital make-up of the electronic states", "method": {"name": "r²SCAN+rVV10, with Löwdin's projections of the states", "program": "our DFT code", "known_error": "In our tests on 61 crystals, our DFT code and VASP agreed within 0.05 eV on a centre and 1 point on a share nine times in ten, but another choice of orbitals often changes a share by 10 to 60% of itself, and typically moves a centre by 0.1 eV, or by 0.3 for an early metal's d and 0.7 for a metal's p."}, "notes": ["Our DFT code projects the states on free atoms' orbitals, made orthogonal by Löwdin's method, and our own script averages over energy, so counts and shares are approximate.", "A shell's centre is the mean energy of the middle 80% of its filled states, over all its element's atoms, and its marks are the means around their 10% and 90% points. Its count includes its share of the bonds, so a formally empty shell has one too.", "Energies are from the valence-band top, and states are counted down to −12 eV, or −17 for K 3p and Br 4p. A shell may have gaps between its marks, so its centre is a mean and needn't be a level. Weight in a distant band can pull a mark far out, and the centre too.", "The shares of the highest filled and the lowest empty state are means over any states that are degenerate with them. Those within 0.3 eV can differ, since a flatter band nearby can outweigh that state.", "The rest of the states lies in shells that aren't named, such as most elements' outer s, or in no orbital, as between the atoms. Most metals' empty p shells aren't projected on, so their neighbours' counts and shares take in part of that weight.", "These states are calculated without spin–orbit coupling, which would split Br 4p.", "The remaining notes are on the crystal's structure and ground state.", "Without a U, the gap in r²SCAN+rVV10 of a compound with moments on an open d shell can be several times too narrow.", "r²SCAN+rVV10 can choose the wrong magnetic order, or give one to a crystal that really has none."], "structure": {"cell": {"a": 10.281}, "sites": [["K", "8c", 0.25, 0.25, 0.25], ["Tc", "4a", 0, 0, 0], ["Br", "24e", 0.2444, 0, 0]], "relaxed_in": "r²SCAN+rVV10", "starting_structure": "a calculated one from the Materials Project"}, "values": {"filled_shells": {"K 3p": {"electrons_per_atom": 6.0, "centre_eV": -12.47, "lower_mark_eV": -12.5, "upper_mark_eV": -12.4}, "Tc 4d": {"electrons_per_atom": 5.3, "centre_eV": -2.7, "lower_mark_eV": -3.8, "upper_mark_eV": -0.3}, "Br 4p": {"electrons_per_atom": 5.4, "centre_eV": -1.74, "lower_mark_eV": -3.6, "upper_mark_eV": -0.4}}, "shares_within_0.3_eV_of_the_valence_band_top_percent": {"Br 4p": 81, "Tc 4d": 18, "the rest": 1}, "shares_within_0.3_eV_of_the_conduction_band_bottom_percent": {"Tc 4d": 79, "Br 4p": 18, "the rest": 3}, "shares_of_the_highest_filled_state_percent": {"Br 4p": 100}, "shares_of_the_lowest_empty_state_percent": {"Tc 4d": 83, "Br 4p": 12, "the rest": 5}}, "ground_state": {"method": "r²SCAN+rVV10", "program": "our DFT code", "energy_above_hull_meV_per_atom": 6, "magnetic_order": "antiferromagnetic"}, "notes_on_the_results": {"notes": ["The highest energy at which K 3p holds most of the states is −12.42 eV, and the next band begins 7.95 eV above that.", "The remaining notes are on the crystal's structure and ground state.", "The crystal lies 6 meV per atom above another structure of this formula, one built by analogy with a form of K₂TcI₆, in space group P2_1/c."]}, "run_times": {"this_property": ["Our DFT code, r²SCAN+rVV10 single point with density of states (18 atoms, 48 k-points, 384-point k-mesh for the density of states, spin-polarised): 84 s on 16 vCPUs (Intel Xeon)."]}}